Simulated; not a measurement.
{"formula": "AgGaS2", "space_group": "I-42d", "property": "the electronic and static permittivities, Born charges and optical vibrations at Γ", "method": {"name": "the dielectric response, starting from the crystal as relaxed in r²SCAN+D3", "program": "our DFT code", "run_in": "r²SCAN+D3", "as_run": ["Our DFT code calculated the response to a field and the vibrations at Γ by perturbation theory in r²SCAN+D3, for the relaxed crystal. The k-mesh may be coarse for the vibrations. It wasn't refined further, since a small error in their forces would change the static permittivity by under 4%."], "by_quantity": ["birefringence: r²SCAN+D3, of the electrons alone, at long wavelengths; in size", "refractive index: r²SCAN+D3, of the electrons alone, at long wavelengths"], "in_general": "Perturbation theory gives the electronic permittivity and, except in most magnets, the Born charges. Where it can't take the ground state's functional, another stands in. Harmonic vibrations give the ions' part. Against measurements, r²SCAN's electronic permittivity was typically 5% off (HSE06's 2%), at worst 31% high or 66% low, and the top frequency 3%. Across 120 crystals, r²SCAN's static permittivity was typically 4% off below 20, and 21% above. Our DFT code gives the electrons' response and force constants. A repeat uses VASP. Our own scripts take slopes where runs give only forces or Berry phases, impose symmetry and sum rules, find the modes, and apply Gonze and Lee's formulas."}, "caution": "Some of these results are doubtful; see the notes after them.", "structure": {"cell": {"a": 5.731, "c": 10.308}, "sites": [["Ag", "4a", 0, 0, 0], ["Ga", "4b", 0, 0, 0.5], ["S", "8d", 0.2885, 0.25, 0.125]], "relaxed_in": "r²SCAN+D3", "starting_structure": "a measured one from the Crystallography Open Database"}, "values": {"electronic_permittivity": 6.26, "static_permittivity": 8.9, "refractive_index": 2.502, "birefringence": 0.067, "lowest_optical_vibration_at_Γ_in_cm⁻¹": 31, "highest_vibration_at_Γ_without_the_longitudinal_shift_in_cm⁻¹": 368, "highest_vibration_at_Γ_with_the_longitudinal_shift_in_cm⁻¹": 397}, "notes_on_the_results": {"notes": ["Our DFT code calculated the response to a field and the vibrations at Γ by perturbation theory in r²SCAN+D3, for the relaxed crystal. The k-mesh may be coarse for the vibrations. It wasn't refined further, since a small error in their forces would change the static permittivity by under 4%.", "Electronic permittivity ε∞, with the ions held: 6.37 in the plane of a and b and 6.04 along c, with a mean of 6.26. Well below the gap and above the vibrations, the mean gives a refractive index of 2.502, and the birefringence is 0.067, with the lower index for a field along c.", "Born charges in e, as means over directions: Ag +1.02, Ga +2.76, S −1.89 (principal values −2.76, −1.68 and −1.25).", "Static permittivity, with the ions free and the cell held: 8.85 in the plane of a and b and 8.89 along c, with a mean of 8.86. Of the 2.60 that the ions add to the mean, 0.91 comes from the vibration at 322 cm⁻¹ (kinetic energy 60% S and 39% Ga), 0.62 from that at 210 cm⁻¹ (81% S and 13% Ga) and 0.33 from that at 364 cm⁻¹ (81% S and 19% Ga). The lowest vibration that adds 0.1 or more is at 160 cm⁻¹ (61% Ga, 19% Ag and 19% S), and adds 0.13. The polar vibrations' mean frequency, weighted by what each adds and taken over inverse squares, is 257 cm⁻¹. That leaves out those under 160 cm⁻¹, which together add only 0.08.", "Optical vibrations at Γ, without the longitudinal shift, in cm⁻¹: 31* (×2), 58, 65*, 99* (×2), 160* (×2), 191, 210*, 225* (×2), 249, 296, 322* (×2), 335, 364*, 365, 368* (×2). Those marked * are infrared-active. The lowest one's kinetic energy is 81% Ag and 14% S, and the highest one's 82% S and 18% Ga. With the field that a long polar wave brings, the highest frequency in any direction is 397 cm⁻¹, and that vibration's kinetic energy is 76% S and 24% Ga."]}, "run_times": {"this_calculation": ["Our DFT code, r²SCAN+D3 DFPT Γ-point phonons, permittivity and Born charges with their ground state (8 atoms, 5×5×5 k-mesh, 6×6×6 k-mesh for the field's response in a reduced basis): 2.8 min on 16 vCPUs (Intel Xeon)."]}}